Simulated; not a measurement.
{"formula": "HeZn6O6", "space_group": "Pm-3", "property": "effective masses", "method": {"name": "r²SCAN without spin–orbit coupling or phonons, as the bare bands' conductivity masses, averaged over each edge's carriers at 300 K", "program": "The DFT code and BoltzTraP2 26.3.1"}, "notes": ["The distance to the next band is the least at one k-point, among the states within 0.1 eV of the edge.", "The remaining notes are on the crystal's structure and ground state.", "The gap of an oxide of Zn, Cd, In or tetravalent Sn in r²SCAN is often half the real one."], "caution": "Some of these results are doubtful; see the notes after them.", "values": {"electron_mass_mₑ": 0.32, "electron_density_of_states_mass_mₑ": 0.31, "effective_density_of_conduction_states_at_300_K_per_cm3": 4.3e+18, "conduction_bottom_at": "Γ", "distance_to_the_next_conduction_band_eV": 4.74, "hole_mass_mₑ": 1.6, "hole_density_of_states_mass_mₑ": 4.4, "effective_density_of_valence_states_at_300_K_per_cm3": 2.3e+20, "valence_top_at": "Γ", "distance_to_the_next_valence_band_eV": 0.0}, "structure": {"cell": {"a": 5.584}, "sites": [["He", "1a", 0, 0, 0], ["Zn", "6f", 0.2503, 0, 0.5], ["O", "6g", 0.2498, 0.5, 0]], "relaxed_in": "r²SCAN", "starting_structure": "a calculated one from the Alexandria database"}, "ground_state": {"method": "r²SCAN", "program": "dft", "energy_above_hull_meV_per_atom": 98, "magnetic_order": "none"}, "notes_on_the_results": {"notes": ["Three bands meet at the valence top, to within 5 meV.", "The gap of these bands, 1.75 eV, is well under HSE06's with spin–orbit coupling, 3.04, so their edges may be other states than the real ones, or have other shapes."], "on_the_method": {"known_error": "These bands' gap is far from HSE06's, which our tests don't cover, and a light band's mass can then be off by a factor of two or more."}}, "run_times": {"this_property": ["r²SCAN single point with band energies, 2 runs (13 atoms, 54 k-points): 7 s (bands at 21 k-points) and 10 s (bands at 35 k-points) on 4 vCPUs (Intel Xeon).", "r²SCAN single point with band energies, 4 runs (13 atoms, 54 k-points): from 7 s (bands at 248 k-points) to 10 s (bands at 320 k-points) on 16 vCPUs (Intel Xeon), summing to 35 s.", "BoltzTraP2, band interpolation and Boltzmann transport (13 atoms, 4 bands, 424 irreducible k-points): 24 s on 4 vCPUs (AMD EPYC).", "Together these used 12 vCPU-minutes."]}}